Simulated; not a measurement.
{"formula": "K2CaNpTe4", "space_group": "P2/m", "property": "orbital make-up of the electronic states", "method": {"name": "r²SCAN+rVV10, with Löwdin's projections of the states", "program": "our DFT code", "known_error": "In our tests on 61 crystals, our DFT code and VASP agreed within 0.05 eV on a centre and 1 point on a share nine times in ten, but another choice of orbitals often changes a share by 10 to 60% of itself, and typically moves a centre by 0.1 eV, or by 0.3 for an early metal's d and 0.7 for a metal's p."}, "notes": ["Our DFT code projects the states on free atoms' orbitals, made orthogonal by Löwdin's method, and our own script averages over energy, so counts and shares are approximate.", "A shell's centre is the mean energy of the middle 80% of its filled states, over all its element's atoms, and its marks are the means around their 10% and 90% points. Its count includes its share of the bonds, so a formally empty shell has one too.", "Energies are from the valence-band top, and states are counted down to −12 eV, or −17 for K 3p, Np 6d, Te 5s and Te 5p. A shell may have gaps between its marks, so its centre is a mean and needn't be a level. Weight in a distant band can pull a mark far out, and the centre too.", "In reality the 5f states of Np are much changed by spin–orbit coupling and by correlation, which are left out, so their figures are only a rough guide.", "The shares of the highest filled and the lowest empty state are means over any states that are degenerate with them. Those within 0.3 eV can differ, since a flatter band nearby can outweigh that state.", "The rest of the states lies in shells that aren't named, such as most elements' outer s, or in no orbital, as between the atoms. Most metals' empty p shells aren't projected on, so their neighbours' counts and shares take in part of that weight.", "The empty d shell of Ca is projected on for the shares, and not for the counts.", "The d shells of Ca and Np are wide enough to take in part of the neighbours' states, so their weight in the filled states can be too high.", "These states are calculated without spin–orbit coupling, which would split Te 5p.", "The remaining notes are on the crystal's structure and ground state.", "A partly filled 5f shell has several states in r²SCAN, and a calculation can end in one that is up to 0.1 eV per atom above the lowest, with another gap and another ranking of the magnetic orders.", "The ground state's moments on neptunium are the spins alone, without the orbital moments that spin–orbit coupling brings. The real moments on neptunium, and their order, may be quite different, or they may vanish.", "With moments on an open 5f shell, the gap in r²SCAN+rVV10 was typically one to two thirds of HSE06's in our tests, both without spin–orbit coupling, which may narrow them.", "With spin–orbit coupling a gap in r²SCAN+rVV10 is usually too narrow, so it needn't be nearer the real one than the gap without.", "r²SCAN+rVV10 can choose the wrong magnetic order, or give one to a crystal that really has none."], "caution": "The crystal's structure or ground state is in some doubt; see the notes after the results.", "values": {"filled_shells": {"K 3p": {"electrons_per_atom": 6.0, "centre_eV": -13.46, "lower_mark_eV": -13.7, "upper_mark_eV": -13.2}, "Np 6d": {"electrons_per_atom": 2.3, "centre_eV": null, "lower_mark_eV": null, "upper_mark_eV": -1.0}, "Np 5f": {"electrons_per_atom": 4.0, "centre_eV": -0.87, "lower_mark_eV": -1.5, "upper_mark_eV": -0.4}, "Te 5s": {"electrons_per_atom": 1.7, "centre_eV": -9.72, "lower_mark_eV": -10.2, "upper_mark_eV": -9.3}, "Te 5p": {"electrons_per_atom": 4.9, "centre_eV": -1.27, "lower_mark_eV": -2.4, "upper_mark_eV": -0.4}}, "shares_within_0.3_eV_of_the_valence_band_top_percent": {"Te 5p": 79, "Np 5f": 15, "Ca 3d": 2, "Np 6d": 1, "the rest": 2}, "shares_within_0.3_eV_of_the_conduction_band_bottom_percent": {"Np 5f": 77, "Te 5p": 17, "Ca 3d": 2, "Np 6d": 1, "Te 5s": 1, "the rest": 2}, "shares_of_the_highest_filled_state_percent": {"Te 5p": 77, "Np 5f": 22, "the rest": 1}, "shares_of_the_lowest_empty_state_percent": {"Np 5f": 77, "Te 5p": 16, "Ca 3d": 3, "Te 5s": 1, "the rest": 2}}, "structure": {"cell": {"a": 7.827, "b": 4.556, "c": 8.465, "beta": 107.81}, "sites": [["K", "1a", 0, 0, 0], ["K", "1e", 0.5, 0.5, 0], ["Ca", "1f", 0, 0.5, 0.5], ["Np", "1g", 0.5, 0, 0.5], ["Te", "2m", 0.2502, 0, 0.712], ["Te", "2n", 0.2712, 0.5, 0.2883]], "relaxed_in": "r²SCAN+rVV10", "starting_structure": "a calculated one from the Alexandria database"}, "ground_state": {"method": "r²SCAN+rVV10", "program": "our DFT code", "energy_above_hull_meV_per_atom": 16, "magnetic_order": "antiferromagnetic"}, "notes_on_the_results": {"notes": ["Part of Np 6d lies far down, among the s bands, which pull its lower mark down to −9.8 eV, and can pull its centre too, which comes out at −2.68 eV, so neither is given as a value.", "The highest energy at which K 3p holds most of the states is −13.17 eV, and the next band begins 2.65 eV above that.", "The remaining notes are on the crystal's structure and ground state.", "The ground state's band edges weren't searched for again with spin–orbit coupling, so its gap with that may be too wide."]}, "run_times": {"this_property": ["Our DFT code, r²SCAN+rVV10 single point with density of states, 2 runs (32 atoms, 36 k-points, 210-point k-mesh for the density of states, spin-polarised): 21 to 24 min each on 32 vCPUs.", "Of these, the runs added for the analysis of the shells (methods run: r²SCAN+rVV10) used 11 vCPU-hours.", "Of these, the runs added for the analysis of the band edges (methods run: r²SCAN+rVV10) used 13 vCPU-hours.", "A calculation may also rest on runs that weren't added for it."]}}